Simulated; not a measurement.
{"formula": "SrCa2Mg3", "space_group": "P4/mmm", "property": "Bader charges", "method": {"name": "r²SCAN, with Bader's analysis of the density", "program": "our DFT code", "known_error": "In our tests on over 100 crystals, our DFT code's and VASP's mean charges of an element differed by 0.01 e in the median, and by about 0.3 e at most, in perchlorates, where our DFT code's match a calculation with all the electrons."}, "notes": ["A Bader charge is not an oxidation state: in a salt it's usually smaller, and in an alloy it also counts how the atoms share the space.", "Our own script averages the atoms' charges, and gives any maximum of the density on a bond between two like atoms of a non-metal or metalloid to those atoms.", "Electrons between the atoms, as in an electride, count as an atom's unless the density has a maximum there."], "structure": {"cell": {"a": 4.044, "c": 12.182}, "sites": [["Sr", "1a", 0, 0, 0], ["Ca", "2g", 0, 0, 0.3389], ["Mg", "1d", 0.5, 0.5, 0.5], ["Mg", "2h", 0.5, 0.5, 0.1841]], "relaxed_in": "r²SCAN", "starting_structure": "a calculated one from the Alexandria database"}, "values": {"mean_charges_e": {"Sr": 1.14, "Ca": 1.2, "Mg": -1.18}, "mean_basin_volumes_Å3": {"Sr": 25.3, "Ca": 18.6, "Mg": 45.6}}, "ground_state": {"method": "r²SCAN", "program": "our DFT code", "energy_above_hull_meV_per_atom": 34, "magnetic_order": "none"}, "run_times": {"this_property": ["Our DFT code, r²SCAN single point with Bader charges (6 atoms, 432 k-points): 11 s on 4 vCPUs (AMD EPYC)."]}}